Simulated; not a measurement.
{"formula": "TiTaB2", "space_group": "Amm2", "property": "orbital make-up of the electronic states", "method": {"name": "r²SCAN, with Löwdin's projections of the states", "program": "our DFT code", "known_error": "In our tests on 61 crystals, our DFT code and VASP agreed within 0.05 eV on a centre and 1 point on a share nine times in ten, but another choice of orbitals often changes a share by 10 to 60% of itself, and typically moves a centre by 0.1 eV, or by 0.3 for an early metal's d and 0.7 for a metal's p."}, "notes": ["Our DFT code projects the states on free atoms' orbitals, made orthogonal by Löwdin's method, and our own script averages over energy, so counts and shares are approximate.", "A shell's centre is the mean energy of the middle 80% of its filled states, over all its element's atoms, and its marks are the means around their 10% and 90% points. Its count includes its share of the bonds, so a formally empty shell has one too.", "Energies are from the Fermi level, and states are counted down to −17 eV. A shell may have gaps between its marks, so its centre is a mean and needn't be a level. Weight in a distant band can pull a mark far out, and the centre too.", "Densities of states are of both spins, and are converged to about 5%, except beside narrow peaks and in dips. Those at the Fermi level are averaged over about 0.1 eV, so beside a steep edge they take in its tail.", "The rest of the states lies in shells that aren't named, such as most elements' outer s, or in no orbital, as between the atoms. Most metals' empty p shells aren't projected on, so their neighbours' counts and shares take in part of that weight.", "These states are calculated without spin–orbit coupling, which would split Ta 5d."], "values": {"filled_shells": {"Ti 3d": {"electrons_per_atom": 2.8, "centre_eV": -2.0, "lower_mark_eV": -5.7, "upper_mark_eV": -0.4}, "Ta 5d": {"electrons_per_atom": 3.9, "centre_eV": -2.76, "lower_mark_eV": -7.0, "upper_mark_eV": -0.6}, "B 2p": {"electrons_per_atom": 2.6, "centre_eV": -3.94, "lower_mark_eV": -8.2, "upper_mark_eV": -1.7}}, "states_at_the_fermi_level_per_eV_per_atom": 0.36, "mean_states_per_eV_per_atom_in_ranges_from_the_fermi_level": {"−1.5 to 0 eV": 0.49, "−0.3 to 0 eV": 0.38, "0 to 0.3 eV": 0.33, "0 to 1.5 eV": 0.26}, "shares_at_the_fermi_level_percent": {"Ti 3d": 49, "Ta 5d": 37, "B 2p": 10, "the rest": 4}, "states_at_the_fermi_level_per_eV_per_atom_of_its_element": {"Ti 3d": 0.72, "Ta 5d": 0.54, "B 2p": 0.071}}, "structure": {"cell": {"a": 3.085, "b": 3.274, "c": 8.609}, "sites": [["Ti", "2a", 0, 0, 0], ["Ta", "2b", 0.5, 0, 0.2909], ["B", "2a", 0, 0, 0.7023], ["B", "2b", 0.5, 0, 0.5853]], "relaxed_in": "r²SCAN", "starting_structure": "a calculated one from the Open Quantum Materials Database"}, "ground_state": {"method": "r²SCAN", "program": "our DFT code", "energy_above_hull_meV_per_atom": 0, "magnetic_order": "none"}, "notes_on_the_results": {"notes": ["Within 1.5 eV of the Fermi level the density of states, per eV and atom and averaged over about 0.1 eV, is highest (0.73) at −0.95 eV. Within 1.5 eV of the Fermi level it is lowest (0.16) at +0.80 eV."]}, "run_times": {"this_property": ["Our DFT code, r²SCAN single point with density of states (4 atoms, 12×12×12 k-mesh, 21×21×21 k-mesh for the density of states): 17 s on 16 vCPUs (AMD EPYC)."]}}